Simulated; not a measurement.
{"formula": "ScInS3", "space_group": "Cmc2_1", "property": "point defect", "of": {"defect": "Sn on In's site"}, "method": {"name": "DD-RSH-CAM supercell at one k-point, with the atoms held where r²SCAN+rVV10 left them after a search in PBEsol, and corrected for its size", "program": "VASP 6.6.1, with our DFT code for the band gap and the permittivities, and pydefect 0.10.1 for the correction", "known_error": "Seventeen donors' levels were 0.19 eV from measured ones on average, but the six deeper than 0.1 eV were 0.4 off and the worst 1.7."}, "notes": ["Charges from +1 to −1 were calculated, in a supercell of 50 atoms whose images lie 10.0 Å apart. There, at one mean-value k-point, away from Γ, VASP relaxed eleven defect structures with PBEsol, and then, with r²SCAN+rVV10, the best at each charge that the defect held. A relaxation stops, often at its first step in the second functional, once it is predicted to gain under 4 meV more in the first or 8 meV in the second, and that gain is counted. One that runs out of steps may have up to 50 meV left. The size correction (after Kumagai and Oba) uses a static permittivity of 7.9 to 15.0 by axis.", "Only the nearest neighbours are listed, so longer bonds may be left out.", "The remaining notes are on the crystal's structure and ground state.", "The gap in r²SCAN+rVV10 is typically 20 to 30% too narrow, by our tests."], "structure": {"cell": {"a": 3.87, "b": 19.009, "c": 6.332}, "sites": [["Sc", "4a", 0, 0.1698, 0], ["In", "4a", 0, 0.3897, 0.0615], ["S", "4a", 0, 0.0602, 0.7466], ["S", "4a", 0, 0.2738, 0.2669], ["S", "4a", 0, 0.3924, 0.682]], "relaxed_in": "r²SCAN+rVV10", "starting_structure": "a calculated one from the Alexandria database"}, "values": {"host_band_gap_eV": 3.21, "stable_charges": [1, -1], "transition_levels": [{"charges": "+1/-1", "above_valence_band_eV": 2.06, "below_conduction_band_eV": 1.15}]}, "ground_state": {"method": "r²SCAN+rVV10", "program": "our DFT code", "energy_above_hull_meV_per_atom": 52, "magnetic_order": "none"}, "notes_on_the_results": {"notes": ["VASP then ran DD-RSH-CAM on three of the defect's structures and on the perfect cell, with the atoms held. Those are the states that were stable in r²SCAN or might become so, and the hybrid hasn't tested any other charge. The valence-band top is the perfect cell's highest level, moved by r²SCAN's step from its k-point to the true top, and the gap of 3.2 eV is DD-RSH-CAM's by our DFT code. DD-RSH-CAM's share of exact exchange falls from 100% at short range to 16% at long range, which is the inverse of the crystal's electronic permittivity, and is half way between at 0.4 Å.", "As the Fermi level rises through the gap, the defect's charge goes from +1 to −1. (+1/−1) lies 2.06 eV above the valence-band top and 1.15 eV below the conduction-band bottom. It takes more than one electron at once (negative U), and there the charge 0 lies 0.18 eV higher.", "Counting from the valence-band top, the study from r²SCAN+rVV10's energies, in HSE06's gap of 2.7 eV, has (+1/−1) at 1.65 eV. That puts (+1/−1) 1.02 eV below HSE06's conduction-band bottom.", "At a charge of +1, it has 4 S at 2.37 to 2.47 Å, where In had 4 S at 2.40 to 2.56 Å. At a charge of −1, it has 4 S at 2.54 to 2.93 Å and 1 Sc at 3.10 Å, where In had 4 S at 2.40 to 2.56 Å, and lies 0.9 Å off the site, and one S atom has moved 0.8 Å away from the defect's site."]}, "run_times": {"this_property": ["Our DFT code, r²SCAN DFPT permittivity and Born charges with their ground state (10 atoms, 60 k-points, further k-points of its own for the field's response): 79 s on 4 vCPUs (Intel Xeon Platinum 8375C).", "Our DFT code, RPA@r²SCAN dielectric matrix at one q-point with its ground state (10 atoms, 6 k-points, 972 empty bands, 150 eV screening cutoff): 43 s on 16 vCPUs (AMD EPYC).", "Our DFT code, DD-RSH-CAM single point (10 atoms, 36 k-points): 42 s on 16 vCPUs (AMD EPYC).", "Our DFT code, DD-RSH-CAM's screened stand-in single point with band energies (10 atoms, 36 k-points, bands at 1 k-point): 52 s on 16 vCPUs (AMD EPYC).", "Our DFT code, r²SCAN single point, 2 runs (10 atoms): 6 s (36 k-points) and 12 s (200 k-points) on 4 vCPUs (AMD EPYC).", "Our DFT code, r²SCAN single point with band energies, 2 runs (10 atoms, 36 k-points): 6 s (bands at 14 k-points) and 23 s (bands at 62 k-points) on 4 vCPUs (AMD EPYC).", "Our DFT code, HSE06 single point with band energies (10 atoms, 36 k-points, bands at 1 k-point): 43 s on 16 vCPUs (AMD EPYC).", "Our DFT code, r²SCAN single point with band energies (10 atoms, 135 k-points, bands at 4 k-points): 14 s on 4 vCPUs (AMD EPYC).", "Our DFT code, r²SCAN DFPT Γ-point phonons, permittivity and Born charges with their ground state (10 atoms, 60 k-points, further k-points of its own for the field's response): 54 s on 16 vCPUs (AMD EPYC).", "pydefect, finite-size charge corrections, 12 runs: 2 to 3 s each on 4 vCPUs (AMD EPYC), summing to 31 s.", "Its runs, timed or not, include those on the perfect crystal, and the semilocal search for the defect's structures."]}}